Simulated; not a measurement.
{"formula": "Mg3ZnO4", "space_group": "Cmmm", "property": "refractive index and optical absorption", "method": {"name": "r²SCAN by independent particles, moved to HSE06's gap, without excitons, local fields, phonons or spin–orbit coupling", "program": "dft", "known_error": "In our tests on 54 crystals with direct gaps over 1.2 eV, it missed the refractive index measured below the gap by 3% on average, while Abbe numbers were about a quarter too high, and absorption near the edge was often only half the measured."}, "notes": ["The remaining notes are on the crystal's structure and ground state.", "The gap in r²SCAN is typically 20 to 30% too narrow, by our tests."], "structure": {"cell": {"a": 5.965, "b": 8.44, "c": 2.987}, "sites": [["Mg", "2a", 0, 0, 0], ["Mg", "4f", 0.25, 0.25, 0.5], ["Zn", "2b", 0.5, 0, 0], ["O", "4h", 0.2452, 0, 0.5], ["O", "4i", 0, 0.2473, 0]], "relaxed_in": "r²SCAN", "starting_structure": "a calculated one from the Alexandria database"}, "values": {"refractive_index_at_long_wavelengths": 1.77, "electronic_permittivity": 3.12, "refractive_index_at_589_nm": 1.79, "refractive_index_at_589_nm_by_polarisation": {"along a": 1.79, "along b": 1.79, "along c": 1.78}, "birefringence_at_long_wavelengths": 0.002, "birefringence_at_589_nm": 0.002, "abbe_number": 56, "onset_of_direct_absorption_at_1_per_μm_eV": 5.73, "onset_above_band_gap_eV": 0.43, "onset_of_direct_absorption_at_10_per_μm_eV": 6.18, "direct_absorption_at_589_nm_per_μm": 0, "efficiency_of_an_ideal_solar_cell_0.5_μm_thick_by_direct_absorption_percent": 0.0}, "ground_state": {"method": "r²SCAN", "program": "dft", "energy_above_hull_meV_per_atom": 24, "magnetic_order": "none"}, "notes_on_the_results": {"notes": ["Every transition is moved up by 1.11 eV, which makes the least direct gap 5.34 eV, as in HSE06. The band gap in HSE06 is 5.29 eV, and without phonons nothing is absorbed between the two.", "The transition across r²SCAN's least direct gap, at Γ, is forbidden or nearly so: its Kane energy 2|p|²/m is under 0.01 eV. The first transition at that point whose mean Kane energy is 1 eV or more lies 0.43 eV higher.", "Direct absorption that is under 1 per μm, but can still matter in a thick piece, begins at the least direct gap of 5.34 eV.", "The polarisations' onsets lie close together: their spread, from where one reaches 1 per μm to where all do, is 0.06 eV.", "Up to 12 eV, the mean ε₂, smoothed, has a peak of 3.6 at 10.6 eV.", "The onsets share the error of HSE06's gap. In our tests on crystals other than halides to which it gave 4 to 6 eV, HSE06 missed 14 measured band gaps by 0.4 eV on average, nearly always too narrow, and 28 edges of absorption by as much, either way."]}, "run_times": {"this_property": ["HSE06 single point with band energies (8 atoms, 105 k-points, bands at 6 k-points): 9 s on 16 vCPUs (AMD EPYC).", "r²SCAN single point with independent-particle optics, 2 runs (8 atoms, 240 k-points): 5 s (1 k-point for the optics, 13 empty bands) and 86 s (20 empty bands) on 4 vCPUs (AMD EPYC).", "Together these used 8.5 vCPU-minutes."]}}